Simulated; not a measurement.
{"formula": "Li3Ag2Ge3", "space_group": "Pn-3m", "property": "Seebeck coefficient against doping and temperature", "of": {"carriers": "holes"}, "method": {"name": "Boltzmann equation at a constant relaxation time, on r²SCAN's bands with spin–orbit coupling", "program": "The DFT code and BoltzTraP2 26.3.1", "known_error": "In our tests on six undoped semimetals at 300 K, it had the wrong sign in four, and missed the measured coefficients by 9 to 177 μV/K. In later tests with the DFT code on ScAs and WSi₂, whose bands overlap by over 1 eV, it had the right signs, and missed their small coefficients by up to 7 μV/K. Our only test on a doped crystal whose bands overlap by over 0.1 eV in r²SCAN was Cu₃SbSe₄, which is really a semiconductor, and there it missed measured coefficients by up to 340 μV/K."}, "notes": ["Each mass is that of one parabolic band with as many holes and the same conductivity or Seebeck coefficient. Those are of the holes alone, and count the undoped crystal's own among them.", "While one sign of carrier conducts, the coefficient depends on how the relaxation time changes with energy, and not on its length. The second set of values has scattering in proportion to the density of states, which in doped crystals missed measurements by more, nearly always falling short, and sometimes had the wrong sign. Among undoped semimetals it had the measured sign in CoSi, NbP, NbAs, TaAs and ScAs, but on r²SCAN's bands not in Fe₂VAl.", "Doping only moves the Fermi level in the static crystal's bands, which is crude at 10²¹ per cm³. Phonon drag and polarons are left out, and whether the crystal can be so doped or so heated isn't calculated."], "caution": "Some of these results are doubtful; see the notes after them.", "structure": {"origin_choice": 2, "cell": {"a": 6.378}, "sites": [["Li", "2a", 0.25, 0.25, 0.25], ["Li", "4b", 0, 0, 0], ["Ag", "4c", 0.5, 0.5, 0.5], ["Ge", "6d", 0.25, 0.75, 0.75]], "relaxed_in": "r²SCAN", "starting_structure": "a calculated one from the Materials Project"}, "values": {"net_doping_per_cm3": [1e+18, 1e+19, 1e+20, 1e+21], "seebeck_coefficient_microvolt_per_K": {"300 K": [-22, -22, -21, 11], "600 K": [-19, -19, -17, 8], "900 K": [-19, -18, -17, 1]}, "seebeck_coefficient_with_scattering_by_density_of_states_microvolt_per_K": {"300 K": [-6, -5, -4, 13], "600 K": [4, 4, 5, 17], "900 K": [10, 10, 11, 19]}, "conductivity_over_relaxation_time_1e18_per_ohm_m_s": {"300 K": [390, 390, 380, 370], "600 K": [410, 410, 410, 400], "900 K": [440, 440, 440, 430]}, "undoped_seebeck_coefficient_microvolt_per_K": {"300 K": -22, "600 K": -19, "900 K": -19}, "undoped_seebeck_coefficient_with_scattering_by_density_of_states_microvolt_per_K": {"300 K": -6, "600 K": 4, "900 K": 10}, "undoped_conductivity_over_relaxation_time_1e18_per_ohm_m_s": {"300 K": 390, "600 K": 410, "900 K": 440}, "undoped_carriers_of_each_sign_per_cm3": {"300 K": 8.3e+20, "600 K": 9.3e+20, "900 K": 1.1e+21}, "fermi_level_below_the_valence_band_top_eV": {"300 K": [0.95, 0.95, 0.96, 1.04], "600 K": [0.95, 0.95, 0.96, 1.05], "900 K": [0.96, 0.96, 0.97, 1.05]}, "conductivity_mass_in_electron_masses": {"300 K": [0.14, 0.14, 0.14, 0.13], "600 K": [0.14, 0.14, 0.14, 0.14], "900 K": [0.14, 0.14, 0.14, 0.15]}, "seebeck_mass_in_electron_masses": {"300 K": [1.2, 1.2, 1.3, 1.5], "600 K": [1.2, 1.2, 1.2, 1.3], "900 K": [1.1, 1.1, 1.1, 1.1]}, "highest_power_factor_over_relaxation_time_1e10_W_per_m_K2_s": {"300 K": 4.7, "600 K": 2.4, "900 K": 0.094}, "doping_at_that_power_factor_per_cm3": {"300 K": 1e+21, "600 K": 1e+21, "900 K": 1e+21}, "seebeck_coefficient_at_that_power_factor_microvolt_per_K": {"300 K": 11, "600 K": 8, "900 K": 1}, "overlap_of_these_bands_eV": 1.31}, "ground_state": {"method": "r²SCAN", "program": "dft", "energy_above_hull_meV_per_atom": 127, "magnetic_order": "none"}, "notes_on_the_results": {"notes": ["The undoped crystal's own electrons and holes change the coefficient by 10 μV/K or more up to 10²¹ per cm³ at 300 K, up to 10²¹ at 600 K and up to 10²¹ at 900 K, and the second set's often at heavier doping and lower temperature too. Those values, of which some even have their sign reversed, hang on the overlap, and on giving electrons and holes the same relaxation time. r²SCAN can close a real gap. HSE06 gives these bands no gap.", "The bands have an overlap of 1.31 eV, against an overlap of 1.35 eV without spin–orbit coupling. A narrow gap or an overlap can change much with the method, and these results with it.", "Within 0.3 eV of their top, the valence bands have maxima at Γ (one valley) and at Γ (one valley, 0.13 eV lower).", "BoltzTraP2 interpolated the bands from 534 k-points that symmetry leaves distinct, and misses further points in and around the overlap by about 10 meV.", "If the real crystal has a gap, even HSE06 may leave it too narrow or closed, since the structure was relaxed without one, which can move the bonds that set it.", "The undoped values hang on the overlap, and the coefficient above all on the assumption that electrons and holes have the same relaxation time. At 600 and 900 K the two sets disagree even in its sign, so the bands alone don't settle it.", "The highest power factor is sought among the dopings of 10¹⁷ to 10²¹ per cm³ that give the coefficient the carriers' own sign, and leave the Fermi level within 0.5 eV of the overlap. At 300, 600 and 900 K it is still rising at one of those limits. At 300, 600 and 900 K its coefficient is under 100 μV/K in size, so the carriers' own conduction of heat would leave a poor thermoelectric."]}, "run_times": {"this_property": ["r²SCAN+SOC single point with band energies, 6 runs (16 atoms, 256 k-points): from 22 s (bands at 14 k-points) to 3.1 min (bands at 115 k-points) on 16 vCPUs, summing to 9.2 min.", "BoltzTraP2, band interpolation and Boltzmann transport (16 atoms, 17 bands, 534 irreducible k-points): 7 s on 4 vCPUs (AMD EPYC).", "BoltzTraP2, band interpolation and search for valleys (16 atoms, 17 bands, 534 irreducible k-points): 6 s on 4 vCPUs (AMD EPYC).", "Together these used 2.5 vCPU-hours."]}}